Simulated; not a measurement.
{"material": "A free film of monoclinic (P2₁/c) ZrO2 with (-111) faces, 6 layers of cations thick, at its crystal's own lattice, bare, doped with 1 × (1 Nb for Zr and 1 N for O) in the cell", "series": ["A free film of monoclinic (P2₁/c) ZrO2 with (-111) faces, 6 layers of cations thick, at its crystal's own lattice, bare, doped with 1 × (a dopant's neutral group) in the cell. What changes is the dopant.", "A free film of a compound in the phase monoclinic (P2₁/c) with (-111) faces, 6 layers of cations thick, at its crystal's own lattice, bare, doped with 1 × (1 Nb for the host's cation and 1 N for O) in the cell. What changes is the compound.", "A free film of ZrO2, 6 layers of cations thick, with 4 in each, at its crystal's own lattice, doped with 1 × (1 Nb for Zr and 1 N for O) in the cell. What changes is the phase and its face."], "method": "Plane-wave PAW DFT in VASP 6.6.1, with static nuclei and a 600 eV cutoff, on a neutral periodic film of Zr23NbO47N with 14 Å of vacuum and a dipole correction. It was cut from the crystal's r²SCAN+rVV10 structure (indexed on a cell of 5.130, 5.234 and 5.291 Å at 90.0°, 99.1° and 90.0°), with a face of 6.760 × 7.328 Å at 63.6°. Energies are on a 1×2 k-mesh that is shifted off Γ. Levels are on a 2×2 one with Γ, which can miss a band's edge, and so are HSE06's energies, as differences from r²SCAN+rVV10's. One-shot HSE06 is HSE06's energy and levels on r²SCAN+rVV10's orbitals, without self-consistency. There is no vibrational energy, substrate or electrode. The cell has 24 cation sites, 4 in each layer, so the dopants aren't dilute. At each depth the learned potential PET-MAD, with an electrostatic term of ours, searched their sites and surroundings, from the undoped film's r²SCAN+rVV10 structure. The dopants stay in the named layers of cations, or for an anion beside them, and anything that only balances their charge may lie about a layer further. The middle is only 2 layers under a face's, so it isn't the bulk. It is both central layers, which dopants may share, so the sign of the vacuum's step there can depend on which the search took. r²SCAN+rVV10 relaxed the lowest few, with every atom free and steps from PET-MAD, and the other functionals' values are single points on the lowest that keeps the phase, or failing that the lowest. For the solution energy the undoped film takes up 1 cation of monoclinic NbON and gives off 1 cation of monoclinic ZrO2. By our own mark, a doped film keeps its phase if the bonds of the half of its cations that lie furthest from the dopants are, as vectors, within 0.16 Å of the undoped film's on average.", "known_errors": ["r²SCAN+rVV10's segregation energies, against 4 estimated from annealed surfaces (Y in ZrO2 and Al2O3, Ca in MgO and Mg in Al2O3): 143% off on average (our mark is 50%), and 3 are too large in size; 4 of 4 have the right sign. This missed our marks. Their trends across dopants, and the solution energies, are unchecked.", "The crystals' ionisation energies in HSE06, one-shot or self-consistent, against 9 from photoemission on oxides and GaN: 7% off on average (our mark is 10%), and 3 are too large in size; the changes between them are 71% off (mark 50%), and 24 of 27 go the right way. This missed our marks.", "A search with twice the effort, from another seed, found a lower form, by over 0.05 eV a cell, in 3 of 35 of the dopants' depths that keep their phase. The largest gain was 1.05 eV a cell, or 70% of their mean solution energy.", "In PBEsol, Quantum ESPRESSO's energies for each area differ from VASP's by 1.1% on average, in 82 of our bare films.", "On average over the 319 of our bare ZrO2 films that had both, one-shot HSE06 differs from self-consistent HSE06 by 0.2% in the energy for each area, +0.05 eV (+0.6%) in the ionisation energy and +0.12 eV (+2.4%) in the gap.", "A dopant's own empty level may be further off. One-shot gaps are wider than self-consistent ones by 10% in TiO2, 32% in CeO2, and within 5% of them in our other compounds that had both.", "A doped film often has several nearly tied forms, and which is lowest can change the vacuum's step by 1 eV, or as much as its whole size."], "thickness_at_the_crystal's_density_nm": 1.9, "segregation_energy_eV_per_Nb": {"about": "The film's energy with the dopants there, over that with them in its middle.", "in the top layer": {"r²SCAN+rVV10": -0.445, "r²SCAN": -0.462, "PBEsol": -0.445, "LDA": -0.447, "one-shot HSE06": -0.497, "methods_agree_on_the_sign": "yes"}, "in the second layer": {"r²SCAN+rVV10": -0.145, "r²SCAN": -0.149, "PBEsol": -0.154, "LDA": -0.169, "one-shot HSE06": -0.167, "methods_agree_on_the_sign": "yes"}}, "about_the_edges": "Against the vacuum beside each face. The film's own edges are its last filled and first empty levels, wherever in the film they lie.", "the_undoped_film's_own_edges_eV": {"r²SCAN+rVV10": {"top": {"ionisation_energy": 6.85, "electron_affinity": 2.96}, "bottom": {"ionisation_energy": 6.85, "electron_affinity": 2.95}, "gap": 3.89}, "one-shot HSE06": {"top": {"ionisation_energy": 7.6, "electron_affinity": 2.52}, "bottom": {"ionisation_energy": 7.59, "electron_affinity": 2.52}, "gap": 5.08}}, "about_the_sites": "Coordinations are Hoppe's effective ones, with their weighted bond lengths, and charges are Bader's.", "with_the_dopants": {"in the top layer": {"search": "PET-MAD relaxed 572 starts, of which 0 left the phase, and r²SCAN+rVV10 relaxed 3. The others ended +0.18 and +0.31 eV from this one.", "r²SCAN+rVV10_change_in_the_bonds_far_from_them_A": 0.01, "that_change_in_each_layer_from_the_top_A": [0.1, 0.04, 0.02, 0.01, 0.01, 0.01], "solution_energy_eV_per_Nb": {"r²SCAN+rVV10": 0.109, "r²SCAN": 0.07, "PBEsol": 0.111, "LDA": 0.152, "one-shot HSE06": 0.084, "methods_agree_on_the_sign": "yes"}, "change_from_the_undoped_film_in_the_top's_vacuum_over_the_bottom's_eV": {"r²SCAN+rVV10": -0.15, "r²SCAN": -0.15, "PBEsol": -0.13, "LDA": -0.13}, "the_film's_own_edges_eV": {"r²SCAN+rVV10": {"top": {"ionisation_energy": 6.7, "electron_affinity": 3.12}, "bottom": {"ionisation_energy": 6.84, "electron_affinity": 3.27}, "gap": 3.57}, "one-shot HSE06": {"top": {"ionisation_energy": 7.44, "electron_affinity": 2.64}, "bottom": {"ionisation_energy": 7.59, "electron_affinity": 2.79}, "gap": 4.8}}, "r²SCAN+rVV10_sites": [{"what": "Nb", "depth_under_the_top_layer_A": 0.32, "coordination": 5.5, "bond_A": 2.016, "bader_charge_e": 2.69}, {"what": "N", "depth_under_the_top_layer_A": 2.18, "distances_to_those_before_A": [1.89], "as": "1 N on 4 cations at 2.15 Å, -1.55 e"}]}, "in the second layer": {"search": "PET-MAD relaxed 592 starts, of which 0 left the phase, and r²SCAN+rVV10 relaxed 3. The others ended +0.09 and +0.09 eV from this one.", "r²SCAN+rVV10_change_in_the_bonds_far_from_them_A": 0.01, "that_change_in_each_layer_from_the_top_A": [0.07, 0.1, 0.04, 0.02, 0.01, 0.01], "solution_energy_eV_per_Nb": {"r²SCAN+rVV10": 0.408, "r²SCAN": 0.383, "PBEsol": 0.402, "LDA": 0.43, "one-shot HSE06": 0.415, "methods_agree_on_the_sign": "yes"}, "change_from_the_undoped_film_in_the_top's_vacuum_over_the_bottom's_eV": {"r²SCAN+rVV10": 0.13, "r²SCAN": 0.13, "PBEsol": 0.12, "LDA": 0.12}, "the_film's_own_edges_eV": {"r²SCAN+rVV10": {"top": {"ionisation_energy": 6.86, "electron_affinity": 3.43}, "bottom": {"ionisation_energy": 6.73, "electron_affinity": 3.29}, "gap": 3.43}, "one-shot HSE06": {"top": {"ionisation_energy": 7.55, "electron_affinity": 2.93}, "bottom": {"ionisation_energy": 7.42, "electron_affinity": 2.79}, "gap": 4.62}}, "r²SCAN+rVV10_sites": [{"what": "Nb", "depth_under_the_top_layer_A": 3.04, "coordination": 6.7, "bond_A": 2.069, "bader_charge_e": 2.8}, {"what": "N", "depth_under_the_top_layer_A": 2.34, "distances_to_those_before_A": [2.02], "as": "1 N on 4 cations at 2.14 Å, -1.59 e"}]}, "in the middle": {"search": "PET-MAD relaxed 576 starts, of which 0 left the phase, and r²SCAN+rVV10 relaxed 3. Of PET-MAD's starts, 1 came from the forms that like dopants or hosts take. The others ended +0.07 and +0.07 eV from this one.", "r²SCAN+rVV10_change_in_the_bonds_far_from_them_A": 0.01, "that_change_in_each_layer_from_the_top_A": [0.01, 0.03, 0.07, 0.04, 0.01, 0.0], "solution_energy_eV_per_Nb": {"r²SCAN+rVV10": 0.553, "r²SCAN": 0.532, "PBEsol": 0.556, "LDA": 0.599, "one-shot HSE06": 0.582, "methods_agree_on_the_sign": "yes"}, "change_from_the_undoped_film_in_the_top's_vacuum_over_the_bottom's_eV": {"r²SCAN+rVV10": 0.06, "r²SCAN": 0.06, "PBEsol": 0.04, "LDA": 0.04}, "the_film's_own_edges_eV": {"r²SCAN+rVV10": {"top": {"ionisation_energy": 6.85, "electron_affinity": 3.35}, "bottom": {"ionisation_energy": 6.79, "electron_affinity": 3.29}, "gap": 3.49}, "one-shot HSE06": {"top": {"ionisation_energy": 7.48, "electron_affinity": 2.89}, "bottom": {"ionisation_energy": 7.42, "electron_affinity": 2.82}, "gap": 4.59}}, "r²SCAN+rVV10_sites": [{"what": "Nb", "depth_under_the_top_layer_A": 6.61, "coordination": 5.9, "bond_A": 2.049, "bader_charge_e": 2.76}, {"what": "N", "depth_under_the_top_layer_A": 5.53, "distances_to_those_before_A": [1.97], "as": "1 N on 4 cations at 2.17 Å, -1.58 e"}]}}, "r²SCAN+rVV10_structure_with_the_dopants_in_the_top_layer": {"cell_A": [[6.76, 0.0, 0.0], [3.255, 6.566, 0.0], [0.0, 0.0, 32.3]], "fractional_positions": {"O": "0.4768 0.8436 0.7837; 0.8568 0.9903 0.7694; 0.3780 0.4945 0.7627; 0.0974 0.1686 0.7536; 0.8291 0.5224 0.7482; 0.4923 0.1677 0.7248; 0.0442 0.6947 0.7182; 0.4084 0.8173 0.7067; 0.7848 0.2416 0.6871; 0.7034 0.8749 0.6685; 0.3920 0.5232 0.6519; 0.1119 0.9030 0.6423; 0.7957 0.5470 0.6259; 0.3535 0.0715 0.6196; 0.7154 0.1887 0.6089; 0.0906 0.6057 0.5873; 0.4503 0.7250 0.5756; 0.0104 0.2466 0.5696; 0.6920 0.8950 0.5547; 0.4152 0.2709 0.5427; 0.0976 0.9186 0.5279; 0.6577 0.4406 0.5221; 0.0153 0.5626 0.5103; 0.3970 0.9700 0.4891; 0.7542 0.0926 0.4774; 0.3141 0.6154 0.4716; 0.9962 0.2632 0.4570; 0.7195 0.6382 0.4443; 0.4019 0.2865 0.4301; 0.9615 0.8084 0.4238; 0.3192 0.9322 0.4121; 0.6979 0.3409 0.3909; 0.0610 0.4588 0.3795; 0.6172 0.9856 0.3733; 0.3026 0.6299 0.3594; 0.0236 0.0085 0.3464; 0.7103 0.6556 0.3319; 0.2652 0.1791 0.3251; 0.6244 0.2902 0.3132; 0.0128 0.7054 0.2936; 0.3658 0.8341 0.2827; 0.9199 0.3584 0.2767; 0.5963 0.0026 0.2520; 0.3281 0.3656 0.2446; 0.0294 0.0323 0.2330; 0.5636 0.5433 0.2298; 0.9423 0.6752 0.2163", "Zr": "0.2216 0.8363 0.7556; 0.7299 0.2846 0.7472; 0.6838 0.8413 0.7393; 0.5095 0.2091 0.6579; 0.0309 0.6635 0.6501; 0.4690 0.7618 0.6440; 0.9950 0.2102 0.6358; 0.8121 0.5849 0.5595; 0.3368 0.0315 0.5510; 0.7711 0.1335 0.5463; 0.2955 0.5815 0.5383; 0.1161 0.9523 0.4610; 0.6406 0.3998 0.4534; 0.0751 0.5018 0.4483; 0.5997 0.9488 0.4399; 0.4192 0.3209 0.3638; 0.9445 0.7697 0.3553; 0.3841 0.8650 0.3493; 0.9019 0.3214 0.3421; 0.2430 0.1376 0.2608; 0.7330 0.6878 0.2604; 0.6835 0.2458 0.2521; 0.1970 0.6893 0.2438", "Nb": "0.1664 0.3890 0.7342", "N": "0.1493 0.3519 0.6766"}}, "run_times": ["a crystal's r²SCAN+rVV10 relaxation in VASP, with steps from PET-MAD (12 atoms): 274 s on 16 vCPUs (AMD EPYC).", "a search of the faces with the learned potential PET-MAD, 2 runs (72 atoms): 107 to 313 s each on 16 vCPUs (Intel Xeon).", "a film's r²SCAN+rVV10 relaxation in VASP, with steps from PET-MAD, 10 runs (72 atoms): 820 to 1,637 s each on 16 vCPUs (AMD EPYC, Intel Xeon).", "a search of the dopants' sites with the learned potential PET-MAD, 12 runs (72 atoms): 151 to 306 s each on 32 vCPUs (AMD EPYC, Intel Xeon).", "a film's single points in VASP, in r²SCAN+rVV10, r²SCAN, PBEsol and the LDA, with Bader's charges by critic2, 4 runs (72 atoms): 1,437 to 3,230 s each on 16 vCPUs (AMD EPYC, Intel Xeon).", "a film's one-shot HSE06 single point in VASP, after one in r²SCAN+rVV10, 4 runs (72 atoms): 1,086 to 2,482 s each on 32 vCPUs (AMD EPYC, Intel Xeon).", "a crystal's single points in VASP, in r²SCAN+rVV10, r²SCAN, PBEsol and the LDA, with Bader's charges by critic2, 2 runs (12 atoms): 253 to 319 s each on 8 vCPUs (AMD EPYC).", "a crystal's one-shot HSE06 single point in VASP, after one in r²SCAN+rVV10, 3 runs (12 atoms): 162 to 276 s each on 8 vCPUs (AMD EPYC).", "a crystal's r²SCAN+rVV10 relaxation in VASP, with steps from PET-MAD (12 atoms): 574 s on 8 vCPUs (AMD EPYC).", "a crystal's single points in VASP, in r²SCAN+rVV10, r²SCAN, PBEsol and the LDA, with Bader's charges by critic2 (12 atoms): 179 s on 16 vCPUs (AMD EPYC).", "a search of the dopants' sites with the learned potential PET-MAD (72 atoms): 32 s on 8 vCPUs (AMD EPYC)."]}